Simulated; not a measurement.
{"formula": "Ca3As4", "space_group": "Fdd2", "property": "band gap under pressure", "method": {"name": "r²SCAN+rVV10, from cells of slightly less and more volume with the shape and atoms relaxed, at 0 K", "program": "dft", "known_error": "In our tests of r²SCAN on nine mostly stiff crystals without moments, the gap's dE/d ln V was on average 1.0 eV from the measured one and its dE/dP 7 meV per GPa, though a soft crystal's error per GPa can be many times that."}, "caution": "The crystal's structure or ground state is in some doubt; see the notes after the results.", "structure": {"cell": {"a": 14.242, "b": 16.889, "c": 5.686}, "sites": [["Ca", "8a", 0, 0, 0], ["Ca", "16b", 0.0045, 0.1669, 0.4563], ["As", "16b", 0.0831, 0.3312, 0.4636], ["As", "16b", 0.0889, 0.4949, 0.0034]], "relaxed_in": "r²SCAN+rVV10", "starting_structure": "a calculated one, made by putting other elements into a structure from the Materials Project or the Crystallography Open Database and relaxing it with the learned potential PET-OMat"}, "values": {"gap_slope_with_pressure_meV_per_GPa": -36.7, "gap_slope_with_log_volume_eV": 1.79, "least_direct_gap_slope_with_log_volume_eV": 1.77, "hydrostatic_bulk_modulus_GPa": 48.9}, "ground_state": {"method": "r²SCAN+rVV10", "program": "dft", "energy_above_hull_meV_per_atom": 3, "band_gap_eV": 0.68, "magnetic_order": "none"}, "notes_on_the_results": {"notes": ["With 2% less and more volume (steps of 0.02 in ln V), and the shape and atoms relaxed, the pressure changes by +1.02 and −0.93 GPa, which is a bulk modulus of 48.9 GPa. Each 1% of volume changes a by 0.34%, b by 0.29% and c by 0.37%.", "The r²SCAN+rVV10 gap changes by −37 meV when squeezed and by +35 meV when stretched, so dE/d ln V is 1.79 eV and dE/dP is −36.7 meV per GPa.", "The least direct gap changes by −37 meV when squeezed and by +34 meV when stretched, so its dE/d ln V is 1.77 eV and its dE/dP is −36.3 meV per GPa.", "The remaining notes are on the crystal's structure and ground state.", "At its size, the gap in r²SCAN+rVV10 is typically 20 to 40% too narrow, by our tests, and can be under half the real one."]}, "run_times": {"this_property": ["r²SCAN+rVV10 relaxation in a fixed cell, 6 runs (14 atoms, 160 k-points): from 15 s (1 step) to 36 s (4 steps) on 16 vCPUs (AMD EPYC), summing to 2.7 min.", "r²SCAN+rVV10 single point with band energies, 3 runs (14 atoms, 81 k-points): from 14 s (bands at 26 k-points) to 15 s (bands at 43 k-points) on 16 vCPUs (AMD EPYC), summing to 44 s.", "Together these used 55 vCPU-minutes."]}}